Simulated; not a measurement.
{"property": "adsorption energy", "adsorbate": "AcOH", "adsorbate_name": "acetic acid", "adsorbate_formula": "C2H4O2", "surface": "bare Ag(111)", "series": ["Adsorption of AcOH on the close-packed faces of bare metals, changing the metal"], "definition": "The energy of the slab with one adsorbate, less those of the relaxed clean slab and the free adsorbate, so that a negative one means binding. It has no zero-point, thermal or spin–orbit term.", "method": "Plane-wave PAW DFT, with a dipole correction and Gaussian smearing of 0.2 eV, extrapolated to none. r²SCAN+rVV10 relaxed the slabs at a cutoff of 570 eV with a shifted 2×2 mesh, and their energies are single points with a shifted 4×4 mesh. rev-vdW-DF2 and vdW-DF2 each relaxed the lowest structure and its references again, with no search of its own (so a looser form may be lower in it) and with the slab scaled to its own lattice, at 510 eV (570 for vdW-DF2). The free adsorbate is in a box, at Γ with 0.01 eV of smearing. The DFT code's cutoffs are the middle of a smooth edge, and its single points have its search for lower electronic states. The slab's runs have no spin.", "slab": "The slab was cut from the bulk crystal, with 4 atomic layers. The lowest 2 are held at the bulk's places. Its cell has 64 Ag, and one adsorbate on one side, which is 0.87 per nm².", "search": "The learned potential PET-MAD with D3 and another learned potential proposed poses from 240 starts and 48 further moves. DFT took a few steps in 10 trials, and went on to relax 4. The search was for the whole molecule, and didn't look for its reactions, whose products may lie much lower. Starts were put in contact, so a barrier may lie between the gas and a structure here.", "known_errors": "Against 16 measured energies of NH₃ and small organic molecules on Cu, Ag, Au and Pt, r²SCAN+rVV10 failed our check. It missed them by 0.22 eV on average (31% of their mean), always binding too strongly, and changes between like cases by 0.22 eV (42%). The other methods' errors in the energies were 11% in rev-vdW-DF2, 34% in vdW-DF2 and 55% in RPBE (4 cases). Against the RPA on its own structures, on Cu, Ru, Mo and TiN, r²SCAN+rVV10 bound molecules more strongly by 0.42 eV on average (44%, in 38 cases), and atoms and radicals by 0.45 eV (12%, in 17). rev-vdW-DF2 did so by 21% and 13%. In 70 random cases, two searches that were at least as thorough as this one differed by over 0.05 eV in five (by up to 1.2 eV, or about 50%), and in a sixth only one of them found a minimum with the molecule whole. So a lower structure is missed in a few per cent or more. In 25 cases, 1.3 to 2 times the area moved the energy by 0.02 eV on average (1%), and 0.19 at most. On ten metallic faces two more held layers moved CO's and O's energies by 0.06 eV on average (2%), and by 0.13 at most.", "adsorption_energy_eV": {"r²SCAN+rVV10": -0.53, "rev-vdW-DF2": -0.38, "vdW-DF2": -0.31}, "agreement": "The 3 functionals agree on the sign. They span 0.22 eV, or 42% of r²SCAN+rVV10's value.", "log10_of_the_desorption_rate_per_s": {"about": "Only an estimate, which takes the binding energy for the barrier. Its prefactor of 1e16 per second is assumed, and could be off by two or three powers of ten. Each 0.1 eV of error in the energy is about another, and r²SCAN+rVV10 mostly binds too strongly, so the true rate is probably higher, and may lie outside the range. A reaction may come first.", "150 °C": {"r²SCAN+rVV10": 10, "range_over_the_functionals": [10, 12]}, "300 °C": {"r²SCAN+rVV10": 11, "range_over_the_functionals": [11, 13]}}, "in_r²SCAN+rVV10": {"geometry": {"about": "A bond here is a distance within 0.4 Å of the sum of two covalent radii, or 0.3 Å with H.", "binding": "1 of its O is bonded to 1 Ag of the surface.", "bonds_to_the_surface": {"adsorbate O (which had bonds to 1 C) to surface Ag": {"ang": [2.44], "bond_index_ICOBI": [0.08]}}, "height_of_its_lowest_O_over_the_outermost_Ag_ang": 2.44, "its_most_changed_bonds_free_and_adsorbed_ang": {"C–O": [[1.356, 1.33], [1.203, 1.219]], "O–H": [[0.968, 0.984]], "C–C": [[1.496, 1.494]]}, "largest_move_in_the_slab_but_for_H_ang": {"Ag": 0.03}, "shortest_distance_to_its_periodic_images_ang": 9.4}, "parts_of_the_energy_eV": {"straining_the_slab": 0.01, "straining_the_adsorbate": 0.03, "joining_the_two_in_those_shapes": -0.57}, "rVV10's_term_within_the_whole_eV": -0.23, "bader_charges_e": {"net_on_the_adsorbate's_atoms": -0.03, "at_its_closest_bonds_before_and_after": {"adsorbate O (which had bonds to 1 C)": [-1.23, -1.24], "surface Ag": [-0.02, 0.11]}}, "dipole_of_the_free_adsorbate_debye": 1.77, "work_function_clean_and_covered_eV": [4.51, 3.81], "d_band_centre_of_the_clean_site_from_the_fermi_level_eV": {"Ag": -4.39}, "structure": {"about": "In Å, from the slab's nearest atom, with z along the outward normal.", "cell_ang": [[11.53, 0.0, 0.0], [-5.765, 9.985, 0.0], [0.0, 0.0, 28.0]], "adsorbate": ["C -0.02 0.04 4.76", "C -0.33 -0.17 3.31", "O 0.38 0.23 2.40", "O -1.46 -0.83 3.12", "H -0.82 0.62 5.22", "H 0.93 0.55 4.86", "H 0.01 -0.93 5.27", "H -1.62 -0.94 2.15"], "nearest_atoms_of_the_slab": ["Ag 0.00 0.00 0.00", "Ag -1.44 -2.50 -0.05", "Ag -2.89 0.00 -0.04", "Ag 1.45 2.52 -0.04", "Ag 2.91 0.00 -0.05", "Ag -4.32 -2.49 -0.02", "Ag -1.44 2.52 -0.04", "Ag 1.45 -2.50 -0.04", "Ag -2.88 -1.66 -2.38", "Ag -2.87 -4.99 -0.03"]}}, "as_the_other_functionals_relaxed_it": {"rev-vdW-DF2": {"lattice_longer_by_percent": 0.8, "bond_from_its_O_to_Ag_ang": 2.5}, "vdW-DF2": {"lattice_longer_by_percent": 6.2, "binding": "Its O is near enough to the surface's Ag for a long or partial bond.", "distance_from_its_O_to_Ag_ang": 2.7}}, "orbital_levels_from_the_vacuum_eV": {"about": "An empty level within 1.2 eV of the vacuum is left out.", "r²SCAN+rVV10": {"free_adsorbate": {"highest_filled": -6.82}}}, "runs_below": "They are those on the slab with its adsorbate, and any that ran out of memory. The references' had like inputs, and are left out with their warnings. The first steps were stopped after six on purpose, which the DFT code can call a failure.", "run_times": ["relaxations with a learned potential, and not DFT (72 atoms): 30 s on one shared H100.", "search for poses with the learned potential PET-MAD-S 1.6.0 and D3 (72 atoms): 1,083 s on 16 vCPUs (AMD EPYC).", "r²SCAN+rVV10 first steps from several poses in the DFT code, 3 runs (72 atoms): 837 to 2,817 s each on 8 vCPUs (AMD EPYC, Intel Xeon).", "r²SCAN+rVV10 relaxation, 4 runs (72 atoms): 148 to 956 s each on 8 vCPUs (AMD EPYC, Intel Xeon).", "r²SCAN+rVV10 single point, 4 runs (72 atoms): 221 to 1,477 s each on 16 vCPUs (AMD EPYC, Intel Xeon).", "rev-vdW-DF2 relaxation (72 atoms): 1,224 s on 8 vCPUs (Intel Xeon).", "rev-vdW-DF2 single point (72 atoms): 113 s on 16 vCPUs (AMD EPYC).", "vdW-DF2 relaxation (72 atoms): 403 s on 8 vCPUs (Intel Xeon).", "vdW-DF2 single point (72 atoms): 161 s on 16 vCPUs (AMD EPYC)."]}